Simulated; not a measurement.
{"material": "amorphous Al₂Ba₂O₅ on Ge", "family": "amorphous insulators on silicon, germanium and other cubic channels", "design": {"channel": "Ge", "host": "Ba", "guest": "Al", "share": 0.5, "nitrogen": 0}, "what": "one periodic stack of amorphous Al₂Ba₂O₅ and Ge(001), with two interfaces", "formula": "Al28Ba28Ge88O86", "method": "A stack is periodic, with two abrupt interfaces on Ge(001), and has no native oxide, interlayer, hydrogen or fixed charge. The insulator has just enough extra anions to take the electrons of the faces' cut bonds. The insulator was melted and quenched between the faces by the learned potential PET-MAD, with every mass set to 25 u, under restraints that keep the channel whole, its back bonds free of anions, the anions apart and the film unpolarised. Then r²SCAN relaxed it for up to about eight steps at one k-point, with the channel's inner planes held, and lined up the two sides by the potentials at their atoms. The insulator's edges are medians over 6 cells of the glass alone, which PET-MAD quenched and r²SCAN relaxed. They are from PBE0 with 1/ε∞ of exact exchange, in one snapshot of PET-MAD's zero-point and 300 K vibrations. The channel's edges are HSE06's at r²SCAN's lattice, with the valence edge raised as spin–orbit coupling raises r²SCAN's. The code is our DFT code, but for the channel's lattice and spin–orbit shift and the glass's ε∞, which are VASP's.", "check_against_measurements": {"summary": "This method failed its check, against internal photoemission from one group on 12 channels and photoemission from seven groups on silicon. Between channels, a change in the insulator's conduction edge over the channel's valence edge was 0.68 eV off (root mean square), where 0.5 was allowed and predicting no change gives 0.70. A change of insulator was 0.69 eV off for electrons, against 0.64, and 0.87 for holes, against 0.92. Without silica, both were about twice as far off as predicting no change. Against internal photoemission, the conduction edges of insulators other than silica lay 0.5 eV too low on silicon, on average, and 0.5 eV too high on germanium. Barriers for holes were 0.7 eV too high on average, and Al₂O₃'s and HfO₂'s on silicon 0.9 to 2.3 eV too high. Nine of the alloy channels weren't compared, SiGe among them. The channel's gap, which the barrier for electrons subtracts, is unchecked, as are the density, the permittivity and the bonds.", "properties": {}}, "caveats": ["The potential feels no long-range field, and it sets where the ions near the interface end up, and so the interface's dipole. Melting eight pairs again in r²SCAN moved their mean barriers by up to 0.7 eV, and the standard errors leave that out.", "A stack has a gap if r²SCAN gives it over 0.3 eV at its one k-point. The others are averaged in, and the mean is unsound if they are the majority.", "By our own rule, a cell is partly crystallised if its cations' strongest Bragg peak is over half a perfect crystal's. Glassy ones have 0.15 to 0.4 of it, and some lie between.", "The hybrid's gaps of these glasses can miss those of real films by about 2 eV either way. Silica's is 9.9 eV against a measured 8.9 (Afanas'ev and Stesmans, 2000)."], "against_photoemission": "This very pair wasn't compared. In the check's Al₂O₃ on Ge, the insulator's conduction edge over the channel's valence edge is 0.58 eV above one group's measured value, and the barrier for holes is 0.48 eV above what follows from that group's gap of the insulator. This design may miss by another amount.", "this_stack": {"electron_barrier_ev": 2.421, "hole_barrier_ev": 2.515, "r2scan_gap_at_one_k_point_ev": 0.701}, "mean_of_all_stacks": {"electron_barrier_ev": 2.662, "hole_barrier_ev": 2.274, "percent_with_a_gap": 70.0}, "partly_crystallised": false, "strongest_bragg_peak_of_the_cations": 0.193, "mean_atom_of_the_channel_faces": {"bonds_to_insulator_anions": 2.0, "bonds_to_insulator_cations": 0.0, "bonds_along_the_face": 0.0, "share_with_under_four_bonds": 0.0}, "largest_force_left_ev_angstrom": 0.184, "quench_ps": 13.8, "structure_from_learned_potential": {"lattice_angstrom": [[11.361, 0.0, 0.0], [0.0, 11.361, 0.0], [0.0, 0.0, 36.242]], "sites_fractional": [["Ge", 0.0569, 0.0606, 0.3923], ["Ge", 0.2629, 0.2642, 0.3837], ["Ge", 0.0514, 0.5575, 0.3953], ["Ge", 0.2587, 0.7555, 0.3839], ["Ge", 0.4694, 0.9593, 0.3977], ["Ge", 0.7486, 0.2405, 0.3957], ["Ge", 0.4692, 0.4617, 0.3992], ["Ge", 0.7647, 0.7613, 0.3882], ["Ge", 0.1286, 0.3959, 0.3523], ["Ge", 0.3867, 0.1174, 0.3543], ["Ge", 0.1303, 0.8926, 0.3521], ["Ge", 0.3852, 0.6144, 0.3533], ["Ge", 0.6267, 0.3745, 0.3573], ["Ge", 0.8849, 0.1333, 0.3546], ["Ge", 0.6215, 0.8769, 0.3538], ["Ge", 0.8869, 0.6271, 0.3533], ["Ge", 0.0032, 0.2599, 0.3145], ["Ge", 0.2573, 0.0063, 0.3127], ["Ge", 0.0035, 0.7577, 0.3141], ["Ge", 0.2558, 0.5056, 0.3121], ["Ge", 0.507, 0.2507, 0.3154], ["Ge", 0.7532, 0.0037, 0.3156], ["Ge", 0.5031, 0.7489, 0.3143], ["Ge", 0.7524, 0.4999, 0.316], ["Ge", 0.125, 0.125, 0.2743], ["Ge", 0.375, 0.375, 0.2743], ["Ge", 0.125, 0.625, 0.2743], ["Ge", 0.375, 0.875, 0.2743], ["Ge", 0.625, 0.125, 0.2743], ["Ge", 0.875, 0.375, 0.2743], ["Ge", 0.625, 0.625, 0.2743], ["Ge", 0.875, 0.875, 0.2743], ["Ge", 0.0, 0.0, 0.2351], ["Ge", 0.25, 0.25, 0.2351], ["Ge", 0.0, 0.5, 0.2351], ["Ge", 0.25, 0.75, 0.2351], ["Ge", 0.5, 0.0, 0.2351], ["Ge", 0.75, 0.25, 0.2351], ["Ge", 0.5, 0.5, 0.2351], ["Ge", 0.75, 0.75, 0.2351], ["Ge", 0.125, 0.375, 0.1959], ["Ge", 0.375, 0.125, 0.1959], ["Ge", 0.125, 0.875, 0.1959], ["Ge", 0.375, 0.625, 0.1959], ["Ge", 0.625, 0.375, 0.1959], ["Ge", 0.875, 0.125, 0.1959], ["Ge", 0.625, 0.875, 0.1959], ["Ge", 0.875, 0.625, 0.1959], ["Ge", 0.0, 0.25, 0.1567], ["Ge", 0.25, 0.0, 0.1567], ["Ge", 0.0, 0.75, 0.1567], ["Ge", 0.25, 0.5, 0.1567], ["Ge", 0.5, 0.25, 0.1567], ["Ge", 0.75, 0.0, 0.1567], ["Ge", 0.5, 0.75, 0.1567], ["Ge", 0.75, 0.5, 0.1567], ["Ge", 0.125, 0.125, 0.1176], ["Ge", 0.375, 0.375, 0.1176], ["Ge", 0.125, 0.625, 0.1176], ["Ge", 0.375, 0.875, 0.1176], ["Ge", 0.625, 0.125, 0.1176], ["Ge", 0.875, 0.375, 0.1176], ["Ge", 0.625, 0.625, 0.1176], ["Ge", 0.875, 0.875, 0.1176], ["Ge", 0.0012, 0.0014, 0.076], ["Ge", 0.2461, 0.2516, 0.077], ["Ge", 0.0085, 0.4993, 0.0777], ["Ge", 0.2465, 0.7538, 0.0738], ["Ge", 0.5001, 0.998, 0.0774], ["Ge", 0.7494, 0.2491, 0.0798], ["Ge", 0.4924, 0.5098, 0.0813], ["Ge", 0.749, 0.7549, 0.0786], ["Ge", 0.1294, 0.3774, 0.0344], ["Ge", 0.3708, 0.1217, 0.0403], ["Ge", 0.1173, 0.8797, 0.0322], ["Ge", 0.3842, 0.6259, 0.0363], ["Ge", 0.619, 0.3822, 0.0481], ["Ge", 0.8718, 0.1293, 0.0381], ["Ge", 0.6245, 0.874, 0.0363], ["Ge", 0.8844, 0.6344, 0.0431], ["Ge", 0.9633, 0.2806, 0.9989], ["Ge", 0.2665, 0.9934, 0.9965], ["Ge", 0.9665, 0.7661, 0.9952], ["Ge", 0.2988, 0.4738, 0.9958], ["Ge", 0.4996, 0.2596, 0.0094], ["Ge", 0.7648, 0.9908, 0.9977], ["Ge", 0.5483, 0.7061, 0.9982], ["Ge", 0.7551, 0.4993, 0.0128], ["O", 0.7584, 0.5591, 0.7706], ["Ba", 0.0739, 0.0149, 0.5121], ["Ba", 0.0243, 0.3043, 0.4629], ["O", 0.0599, 0.8393, 0.5531], ["O", 0.1259, 0.9487, 0.8492], ["Ba", 0.0273, 0.7774, 0.8804], ["Al", 0.7844, 0.4971, 0.8579], ["Al", 0.6808, 0.5978, 0.7302], ["O", 0.5376, 0.7935, 0.8707], ["O", 0.7065, 0.703, 0.4285], ["O", 0.3783, 0.9399, 0.7134], ["O", 0.2168, 0.1629, 0.8259], ["O", 0.864, 0.1557, 0.8851], ["Ba", 0.1068, 0.6588, 0.4997], ["O", 0.646, 0.2045, 0.9984], ["Ba", 0.0727, 0.4674, 0.8272], ["O", 0.4322, 0.1391, 0.5852], ["Al", 0.8716, 0.6443, 0.7903], ["Ba", 0.573, 0.4254, 0.7984], ["O", 0.3234, 0.5302, 0.6749], ["O", 0.458, 0.625, 0.8168], ["O", 0.5567, 0.8222, 0.7786], ["Al", 0.1402, 0.2905, 0.554], ["O", 0.3609, 0.8775, 0.9843], ["Ba", 0.7634, 0.5055, 0.4556], ["Al", 0.5276, 0.9476, 0.8715], ["O", 0.6953, 0.5071, 0.6927], ["O", 0.5081, 0.842, 0.6332], ["O", 0.6946, 0.75, 0.7177], ["Al", 0.3644, 0.1566, 0.8411], ["O", 0.5283, 0.5868, 0.7443], ["O", 0.9875, 0.2789, 0.5415], ["Al", 0.3807, 0.0962, 0.9272], ["O", 0.7532, 0.3478, 0.842], ["O", 0.0552, 0.6577, 0.6625], ["Ba", 0.8298, 0.6092, 0.646], ["O", 0.7318, 0.0462, 0.9498], ["O", 0.8287, 0.7928, 0.7831], ["O", 0.3619, 0.8421, 0.4111], ["Ba", 0.4446, 0.7094, 0.685], ["O", 0.9831, 0.6978, 0.9526], ["Al", 0.6986, 0.8366, 0.7588], ["Al", 0.9757, 0.4399, 0.5492], ["Ba", 0.1938, 0.5321, 0.6152], ["O", 0.2818, 0.7645, 0.9145], ["O", 0.6614, 0.0203, 0.8743], ["O", 0.3281, 0.7399, 0.7578], ["O", 0.6099, 0.1341, 0.4992], ["O", 0.2503, 0.0665, 0.9528], ["O", 0.4128, 0.5751, 0.8887], ["O", 0.6748, 0.0976, 0.6], ["Al", 0.2788, 0.6113, 0.9088], ["O", 0.518, 0.9739, 0.4437], ["O", 0.8273, 0.3026, 0.4325], ["O", 0.346, 0.6333, 0.5052], ["O", 0.2615, 0.7158, 0.5761], ["O", 0.2122, 0.9553, 0.7758], ["Ba", 0.9616, 0.9271, 0.7405], ["O", 0.1523, 0.8296, 0.7078], ["Al", 0.3802, 0.6531, 0.5521], ["O", 0.1356, 0.4455, 0.5473], ["Ba", 0.9043, 0.9416, 0.5971], ["O", 0.0067, 0.5112, 0.4387], ["O", 0.1569, 0.1778, 0.4104], ["Al", 0.4704, 0.6951, 0.7739], ["O", 0.6667, 0.6006, 0.984], ["O", 0.1492, 0.8746, 0.6277], ["O", 0.1602, 0.6672, 0.4122], ["O", 0.6362, 0.154, 0.4145], ["Ba", 0.4896, 0.0435, 0.7646], ["O", 0.4886, 0.1703, 0.9512], ["O", 0.43, 0.009, 0.8384], ["O", 0.9289, 0.8454, 0.4808], ["O", 0.3454, 0.1847, 0.8896], ["O", 0.6824, 0.2777, 0.9191], ["Ba", 0.7648, 0.6429, 0.5464], ["Ba", 0.1582, 0.5938, 0.7202], ["Ba", 0.3372, 0.0156, 0.6477], ["Ba", 0.5511, 0.9699, 0.55], ["O", 0.4028, 0.5081, 0.5707], ["O", 0.9333, 0.886, 0.6693], ["Al", 0.2901, 0.1349, 0.5676], ["Ba", 0.7464, 0.235, 0.5443], ["O", 0.729, 0.7937, 0.6039], ["Ba", 0.514, 0.7426, 0.4677], ["O", 0.5743, 0.3382, 0.604], ["O", 0.3515, 0.3571, 0.414], ["O", 0.2396, 0.2087, 0.5255], ["O", 0.8688, 0.9036, 0.9003], ["Al", 0.8016, 0.9172, 0.5016], ["O", 0.8606, 0.4056, 0.9885], ["O", 0.6216, 0.4637, 0.5369], ["O", 0.0157, 0.2493, 0.9553], ["O", 0.2587, 0.9825, 0.5657], ["O", 0.5083, 0.7389, 0.5599], ["O", 0.5202, 0.7459, 0.9516], ["O", 0.1559, 0.5734, 0.8816], ["Al", 0.1866, 0.8494, 0.5807], ["O", 0.4633, 0.2442, 0.8167], ["O", 0.6478, 0.5608, 0.8684], ["O", 0.1914, 0.2224, 0.5943], ["Al", 0.2657, 0.8728, 0.7383], ["Ba", 0.415, 0.4052, 0.5025], ["O", 0.8704, 0.432, 0.894], ["Al", 0.7964, 0.2947, 0.8877], ["O", 0.4126, 0.3694, 0.9828], ["Al", 0.897, 0.9231, 0.4401], ["O", 0.5195, 0.1591, 0.6596], ["O", 0.769, 0.9918, 0.4581], ["Al", 0.5533, 0.1866, 0.6129], ["O", 0.7148, 0.9898, 0.7508], ["Al", 0.6418, 0.1749, 0.9515], ["Al", 0.6346, 0.0741, 0.4563], ["O", 0.9152, 0.5014, 0.5096], ["Al", 0.5181, 0.6444, 0.8609], ["O", 0.0185, 0.6066, 0.7785], ["Al", 0.7874, 0.0288, 0.9018], ["O", 0.5984, 0.5874, 0.6123], ["Ba", 0.0966, 0.1193, 0.8982], ["O", 0.9943, 0.082, 0.7931], ["O", 0.6865, 0.8255, 0.5116], ["O", 0.8539, 0.0202, 0.5331], ["Al", 0.5806, 0.742, 0.6034], ["O", 0.8832, 0.8607, 0.3973], ["Ba", 0.3012, 0.8184, 0.8331], ["Ba", 0.793, 0.1046, 0.8122], ["O", 0.9194, 0.5044, 0.5885], ["Ba", 0.0307, 0.4815, 0.9395], ["Ba", 0.731, 0.7353, 0.921], ["Al", 0.3956, 0.8323, 0.9389], ["O", 0.5197, 0.5059, 0.4424], ["Ba", 0.4769, 0.3734, 0.9083], ["Al", 0.0699, 0.8119, 0.6647], ["O", 0.011, 0.0289, 0.4379], ["O", 0.2637, 0.524, 0.9505], ["Ba", 0.5137, 0.4005, 0.6715], ["O", 0.4417, 0.9597, 0.9137], ["Ba", 0.6774, 0.9615, 0.664], ["Al", 0.1337, 0.0426, 0.8093], ["O", 0.8459, 0.8635, 0.9833], ["O", 0.8793, 0.6005, 0.8386], ["Al", 0.5517, 0.4732, 0.5807]]}, "structure_after_r2scan": {"lattice_angstrom": [[11.361, 0.0, 0.0], [0.0, 11.361, 0.0], [0.0, 0.0, 36.242]], "sites_fractional": [["Ge", 0.0479, 0.0559, 0.3922], ["Ge", 0.2585, 0.2591, 0.3822], ["Ge", 0.0519, 0.5497, 0.3941], ["Ge", 0.2552, 0.7513, 0.3811], ["Ge", 0.4656, 0.9549, 0.3961], ["Ge", 0.7427, 0.2362, 0.3946], ["Ge", 0.4693, 0.4528, 0.3983], ["Ge", 0.7592, 0.7626, 0.3861], ["Ge", 0.1283, 0.3922, 0.3508], ["Ge", 0.3827, 0.1137, 0.3539], ["Ge", 0.1267, 0.8911, 0.352], ["Ge", 0.3847, 0.6103, 0.3529], ["Ge", 0.6242, 0.3689, 0.3558], ["Ge", 0.8802, 0.1302, 0.3542], ["Ge", 0.6176, 0.8755, 0.3521], ["Ge", 0.8856, 0.626, 0.3535], ["Ge", 0.0001, 0.2569, 0.3139], ["Ge", 0.2543, 0.0038, 0.312], ["Ge", 0.0016, 0.756, 0.3138], ["Ge", 0.2553, 0.504, 0.3111], ["Ge", 0.5034, 0.2471, 0.3144], ["Ge", 0.7515, 0.0021, 0.3145], ["Ge", 0.5004, 0.7463, 0.3132], ["Ge", 0.7513, 0.499, 0.3155], ["Ge", 0.125, 0.125, 0.2743], ["Ge", 0.375, 0.375, 0.2743], ["Ge", 0.125, 0.625, 0.2743], ["Ge", 0.375, 0.875, 0.2743], ["Ge", 0.625, 0.125, 0.2743], ["Ge", 0.875, 0.375, 0.2743], ["Ge", 0.625, 0.625, 0.2743], ["Ge", 0.875, 0.875, 0.2743], ["Ge", 0.0, 0.0, 0.2351], ["Ge", 0.25, 0.25, 0.2351], ["Ge", 0.0, 0.5, 0.2351], ["Ge", 0.25, 0.75, 0.2351], ["Ge", 0.5, 0.0, 0.2351], ["Ge", 0.75, 0.25, 0.2351], ["Ge", 0.5, 0.5, 0.2351], ["Ge", 0.75, 0.75, 0.2351], ["Ge", 0.125, 0.375, 0.1959], ["Ge", 0.375, 0.125, 0.1959], ["Ge", 0.125, 0.875, 0.1959], ["Ge", 0.375, 0.625, 0.1959], ["Ge", 0.625, 0.375, 0.1959], ["Ge", 0.875, 0.125, 0.1959], ["Ge", 0.625, 0.875, 0.1959], ["Ge", 0.875, 0.625, 0.1959], ["Ge", 0.0, 0.25, 0.1567], ["Ge", 0.25, 0.0, 0.1567], ["Ge", 0.0, 0.75, 0.1567], ["Ge", 0.25, 0.5, 0.1567], ["Ge", 0.5, 0.25, 0.1567], ["Ge", 0.75, 0.0, 0.1567], ["Ge", 0.5, 0.75, 0.1567], ["Ge", 0.75, 0.5, 0.1567], ["Ge", 0.125, 0.125, 0.1176], ["Ge", 0.375, 0.375, 0.1176], ["Ge", 0.125, 0.625, 0.1176], ["Ge", 0.375, 0.875, 0.1176], ["Ge", 0.625, 0.125, 0.1176], ["Ge", 0.875, 0.375, 0.1176], ["Ge", 0.625, 0.625, 0.1176], ["Ge", 0.875, 0.875, 0.1176], ["Ge", 0.9978, 0.0014, 0.0766], ["Ge", 0.2456, 0.2484, 0.0773], ["Ge", 0.0082, 0.4981, 0.078], ["Ge", 0.2462, 0.752, 0.0745], ["Ge", 0.4985, 0.9963, 0.077], ["Ge", 0.7491, 0.2478, 0.0804], ["Ge", 0.4907, 0.5102, 0.082], ["Ge", 0.747, 0.7551, 0.0791], ["Ge", 0.1213, 0.3683, 0.0346], ["Ge", 0.3661, 0.1169, 0.0391], ["Ge", 0.1118, 0.8738, 0.0339], ["Ge", 0.376, 0.6179, 0.0359], ["Ge", 0.6168, 0.3807, 0.0499], ["Ge", 0.8622, 0.123, 0.0379], ["Ge", 0.6188, 0.8659, 0.0356], ["Ge", 0.8771, 0.6284, 0.0444], ["Ge", 0.954, 0.2704, 0.9988], ["Ge", 0.2571, 0.9832, 0.9968], ["Ge", 0.9622, 0.7576, 0.9976], ["Ge", 0.2883, 0.4606, 0.9965], ["Ge", 0.4959, 0.2607, 0.0123], ["Ge", 0.7606, 0.9779, 0.9977], ["Ge", 0.5408, 0.6958, 0.9984], ["Ge", 0.7495, 0.4937, 0.0133], ["O", 0.735, 0.5353, 0.7746], ["Ba", 0.0436, 0.9992, 0.5161], ["Ba", 0.0171, 0.2909, 0.4624], ["O", 0.0324, 0.8115, 0.5538], ["O", 0.1081, 0.9168, 0.8493], ["Ba", 0.0221, 0.7607, 0.8888], ["Al", 0.7615, 0.4701, 0.8581], ["Al", 0.663, 0.5624, 0.7322], ["O", 0.5154, 0.7627, 0.8683], ["O", 0.6917, 0.7041, 0.4247], ["O", 0.3548, 0.8869, 0.7121], ["O", 0.1916, 0.1232, 0.822], ["O", 0.8437, 0.1259, 0.8827], ["Ba", 0.098, 0.6378, 0.5029], ["O", 0.6307, 0.2063, 0.9942], ["Ba", 0.0436, 0.4676, 0.8265], ["O", 0.4063, 0.1056, 0.5879], ["Al", 0.8342, 0.6341, 0.7952], ["Ba", 0.5537, 0.3832, 0.7986], ["O", 0.2988, 0.4898, 0.6769], ["O", 0.4365, 0.5828, 0.8167], ["O", 0.5133, 0.7845, 0.7767], ["Al", 0.1202, 0.2706, 0.5531], ["O", 0.3493, 0.8643, 0.9852], ["Ba", 0.7751, 0.5119, 0.4487], ["Al", 0.5035, 0.9169, 0.8709], ["O", 0.6853, 0.4665, 0.6963], ["O", 0.4864, 0.8147, 0.6343], ["O", 0.6748, 0.7144, 0.7198], ["Al", 0.3374, 0.1235, 0.8387], ["O", 0.5083, 0.5453, 0.7437], ["O", 0.9685, 0.2565, 0.5383], ["Al", 0.359, 0.0698, 0.9248], ["O", 0.731, 0.3246, 0.8401], ["O", 0.0341, 0.6076, 0.6617], ["Ba", 0.8059, 0.5709, 0.6459], ["O", 0.7172, 0.0299, 0.9506], ["O", 0.7759, 0.7784, 0.79], ["O", 0.3576, 0.8384, 0.4084], ["Ba", 0.4252, 0.6698, 0.6845], ["O", 0.9832, 0.6814, 0.9567], ["Al", 0.6559, 0.8064, 0.7592], ["Al", 0.9514, 0.417, 0.5471], ["Ba", 0.183, 0.4972, 0.6146], ["O", 0.2613, 0.7391, 0.9178], ["O", 0.6383, 0.9854, 0.8764], ["O", 0.2975, 0.6848, 0.7575], ["O", 0.5897, 0.1314, 0.4999], ["O", 0.2302, 0.0442, 0.9517], ["O", 0.3917, 0.5505, 0.8896], ["O", 0.6478, 0.0734, 0.604], ["Al", 0.2599, 0.5875, 0.9102], ["O", 0.5081, 0.9713, 0.4423], ["O", 0.8266, 0.3034, 0.4291], ["O", 0.3413, 0.6042, 0.5031], ["O", 0.2382, 0.6898, 0.5697], ["O", 0.1965, 0.9083, 0.7751], ["Ba", 0.9428, 0.849, 0.742], ["O", 0.1326, 0.7754, 0.7072], ["Al", 0.3647, 0.6256, 0.5504], ["O", 0.1107, 0.4257, 0.5472], ["Ba", 0.8771, 0.9009, 0.5996], ["O", 0.0123, 0.5008, 0.4376], ["O", 0.1497, 0.1731, 0.4081], ["Al", 0.4416, 0.6487, 0.7732], ["O", 0.6603, 0.5931, 0.9841], ["O", 0.1329, 0.8241, 0.628], ["O", 0.1572, 0.6624, 0.4092], ["O", 0.6307, 0.1542, 0.4156], ["Ba", 0.4482, 0.0135, 0.7624], ["O", 0.4689, 0.142, 0.9474], ["O", 0.4082, 0.9783, 0.8373], ["O", 0.9121, 0.8382, 0.4792], ["O", 0.3182, 0.1567, 0.8869], ["O", 0.6603, 0.2499, 0.9149], ["Ba", 0.7335, 0.6113, 0.5454], ["Ba", 0.1313, 0.5433, 0.72], ["Ba", 0.3127, 0.9719, 0.6474], ["Ba", 0.545, 0.9464, 0.5516], ["O", 0.379, 0.4831, 0.5713], ["O", 0.9158, 0.835, 0.6697], ["Al", 0.2645, 0.1116, 0.5697], ["Ba", 0.7269, 0.217, 0.5498], ["O", 0.7069, 0.7564, 0.6036], ["Ba", 0.4975, 0.7276, 0.4642], ["O", 0.5375, 0.3101, 0.6109], ["O", 0.3494, 0.351, 0.412], ["O", 0.2193, 0.1831, 0.5265], ["O", 0.8474, 0.8796, 0.8998], ["Al", 0.7809, 0.8954, 0.5008], ["O", 0.8497, 0.396, 0.9888], ["O", 0.5996, 0.428, 0.5442], ["O", 0.0009, 0.2361, 0.9547], ["O", 0.2222, 0.9608, 0.5691], ["O", 0.4913, 0.7108, 0.5609], ["O", 0.5047, 0.7286, 0.9519], ["O", 0.1379, 0.554, 0.882], ["Al", 0.1612, 0.8188, 0.5802], ["O", 0.4304, 0.2104, 0.812], ["O", 0.624, 0.5289, 0.8699], ["O", 0.1681, 0.2078, 0.5946], ["Al", 0.2441, 0.8202, 0.7379], ["Ba", 0.4216, 0.3768, 0.501], ["O", 0.8555, 0.4003, 0.8915], ["Al", 0.7766, 0.2651, 0.8843], ["O", 0.4073, 0.3613, 0.9834], ["Al", 0.883, 0.9248, 0.4402], ["O", 0.4899, 0.1237, 0.6638], ["O", 0.7541, 0.9872, 0.4598], ["Al", 0.5227, 0.1564, 0.6171], ["O", 0.668, 0.9572, 0.7482], ["Al", 0.6197, 0.1545, 0.9498], ["Al", 0.6212, 0.0721, 0.4571], ["O", 0.9, 0.487, 0.5074], ["Al", 0.4962, 0.6121, 0.8603], ["O", 0.9821, 0.6215, 0.7797], ["Al", 0.7663, 0.0047, 0.9025], ["O", 0.5626, 0.5601, 0.6181], ["Ba", 0.0768, 0.0991, 0.8962], ["O", 0.9731, 0.0207, 0.7882], ["O", 0.6664, 0.8001, 0.5083], ["O", 0.8191, 0.99, 0.5367], ["Al", 0.5573, 0.7126, 0.6052], ["O", 0.8708, 0.8683, 0.3965], ["Ba", 0.283, 0.7834, 0.8328], ["Ba", 0.7757, 0.024, 0.8123], ["O", 0.879, 0.4664, 0.5857], ["Ba", 0.01, 0.463, 0.9384], ["Ba", 0.7069, 0.7141, 0.9169], ["Al", 0.376, 0.8105, 0.9405], ["O", 0.5236, 0.4935, 0.4412], ["Ba", 0.4538, 0.346, 0.9083], ["Al", 0.0512, 0.7615, 0.6643], ["O", 0.9988, 0.0299, 0.4382], ["O", 0.2447, 0.4981, 0.9509], ["Ba", 0.4926, 0.3635, 0.6787], ["O", 0.4153, 0.931, 0.9119], ["Ba", 0.6481, 0.9367, 0.6686], ["Al", 0.1125, 0.9988, 0.807], ["O", 0.8537, 0.8629, 0.9823], ["O", 0.8513, 0.5844, 0.8422], ["Al", 0.5219, 0.4437, 0.5864]]}, "definitions": "The barrier for holes is the channel's valence edge less the insulator's, and that for electrons is the insulator's conduction edge less the channel's. By our own rule, the glass's valence edge passes over one filled level for every 20 anions, which in oxides usually puts it 0.2 to 0.7 eV under the highest, and with nitrogen can put it further. Its conduction edge passes over up to as many empty levels that are spread over fewer than ten atoms.", "run_times": ["r²SCAN and HSE06 on the channel's crystal in our DFT code (8 atoms): 44 s on 16 vCPUs (Intel Xeon).", "melt, quench and vibrations of the glass with PET-MAD, 6 runs (108 atoms): 2,791 to 3,076 s each on 4 vCPUs (AMD EPYC).", "r²SCAN relaxation of the glass in our DFT code, 6 runs (108 atoms): 156 to 1,293 s each on 16 vCPUs (AMD EPYC, Intel Xeon).", "levels of the glass in our DFT code, once with HSE06 and twice with dielectric-dependent PBE0, 6 runs (108 atoms): 213 to 535 s each on 16 vCPUs (AMD EPYC, Intel Xeon).", "melt and quench of the insulator on the channel with PET-MAD, 10 runs (230 atoms): 974 to 2,464 s each on 16 vCPUs (AMD EPYC).", "r²SCAN relaxation of the stack in our DFT code, 10 runs (230 atoms): 240 to 545 s each on 16 vCPUs (AMD EPYC, Intel Xeon)."]}